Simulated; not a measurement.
{"title": "A matched pair for the selective deposition of Mo: MoO₂Cl₂, with AcOH as the inhibitor, on Mo(110) and on Si₃N₄", "precursor": "MoO₂Cl₂ [dichlorodioxomolybdenum]", "inhibitor": "AcOH [acetic acid]", "co-reactant": "H₂ [hydrogen]", "series": ["Selective deposition: each precursor, after AcOH [acetic acid], on two surfaces. The first is bare Mo(110), and the second is amorphous Si₃N₄ with 4.3 NH₂ and 4.3 NH per nm²", "Selective deposition: MoO₂Cl₂ [dichlorodioxomolybdenum], after each inhibitor, on two surfaces. The first is bare Mo(110), and the second is amorphous Si₃N₄ with 4.3 NH₂ and 4.3 NH per nm²", "Selective deposition: MoO₂Cl₂ [dichlorodioxomolybdenum], after AcOH [acetic acid], on two surfaces. The first is bare Mo(110), and the second is each member in turn"], "method": "Plane-wave PAW DFT, on periodic slabs. Learned potentials quenched any glass and proposed the poses and paths, and r²SCAN+rVV10 refined the lowest, so it gives the structures, bond lengths and charges. The other functionals' energies are single points on those structures, with hybrids only where the slab has a gap. A lower pose or path may exist, and only a few sorts of first reaction were searched. On a layer those were up to three sorts at what is left of the surface, and one attack on the inhibitor.", "known_errors": "Such calculations failed our test of whether they predict a measured selectivity. A kinetic rule, which we fixed beforehand, turned their energies into a call of growth on one surface, on the other, or with no selectivity. It was right for 22 of 50 published cases (44%), where always saying “no selectivity” is right for 25. Of the 25 selective cases it got 6 and had 3 backwards, and it called 9 of the other 25 selective. Where all the functionals agreed it was right for 19 of 38. On 24 further cases it got 11, as does that same guess. This tests the slabs, the energies and that rule together, and says nothing of any one energy's accuracy. The simpler comparisons of rates that are given here weren't tested themselves, and neither they nor the methods' agreement should be read as a forecast of whether or where a film grows. Each surface is one small, ideal patch, which is taken to stay as it is. A rate is that of the most reactive site that was found, however scarce, so a face with few such sites can seem as reactive as one with many. Steps, grain boundaries, dirt, later reactions, the precursor's decomposition in the gas and the growth of nuclei are left out, so a ratio of first steps' rates isn't a film's selectivity. This method's transition states missed our check against measurements: r²SCAN+rVV10 put 18 of 19, mostly of small molecules on silicon and metals, lower against the gas than experiments do, and was off by 0.38 eV on average (76% of their mean size, or 3.7 decades in a rate at 250 °C), and rev-vdW-DF2 by 0.30 eV (59%). A second check judged r²SCAN+rVV10's mean errors by pass marks that we fixed beforehand. Its measurements are mostly of small molecules, and its desorptions mostly of weakly bound ones, near 200 K. The 55 free-energy barriers to desorption from metals were 22% off, mostly too high, which passes, but is no better than guessing one value for all (rev-vdW-DF2 was 30% off, mostly too low, and misses). Without Au and Ag r²SCAN+rVV10's error is 32%, which would miss. The 31 on bare oxides and graphite were 18% off, which passes (rev-vdW-DF2 was 29% off, and misses). The 20 prefactors of desorption were 1.5 decades off, mostly too high, which only just passes, but is no better than guessing one value for all. The 16 free-energy barriers to a first reaction on metals were 26% off, mostly too low, which misses (rev-vdW-DF2 was 26% off, mostly too low, and misses). The 14 free-energy barriers to a layer's decomposition on metals were 51% off, mostly too high, which misses, and is no better than guessing one value for all (rev-vdW-DF2 was 50% off, and misses). The worst was four times too high, in a perfect layer that left its fragments no free site, and 3 more layers gave no value. The 10 chances that a precursor reacts at a collision were 4.2 decades off, too high in 8, which misses, and is no better than guessing one value for all (rev-vdW-DF2 was 4.0 decades off, too high in 8, and misses). About half of those references are our estimates from the dose that saturates a face, whereas the calculation is for its best site. The 12 chances that H₂ or CH₄ reacts at a collision with a metal were 1.6 decades off, too high in 12, which passes (rev-vdW-DF2 was 1.0 decades off, too high in 10, and passes). The 43 full layers' densities were 27% off, which misses. On metals the outcome was right for 42 of 43 molecules that react on heating, and 18 of 27 that leave whole, which misses. Another 5 of its slowest cases hadn't ended. No rate was checked for a precursor of Mo, Ru or Hf, on a native oxide, or for any precursor on a layer. The Si₃N₄ slab isn't in its lowest form. The values here count from the slab as it was prepared, unless they say otherwise.", "definitions": "Energies are electronic ones, in eV, with no zero-point term. A binding energy, a top and a reaction energy count from the surface and the molecule apart, and are negative where they lie lower. A reaction's top is its highest saddle, or what stands in for one, and its products may lie higher still. Its barrier is that top above the whole molecule's bound state, as it's given. No barrier was searched between that state and the gas or a path's start, so the desorption barrier is taken as the binding's size. A reaction's values are those of the site where its path was followed, and its product may lie lower at another. A table of the fastest reaction's rates takes each method's own fastest at each temperature. But on a layer each reaction's way in from the gas was followed too, and gives the top where it's the harder step. A layer's loss counts from the intact layer, with any co-reactant apart. It's that of one of the better-held molecules, so a weaker one may go sooner, and the last ones later. A method that has no value for it is given r²SCAN+rVV10's in the fates. Those and the uptakes are a freshly dosed layer's, before any co-reactant. A star marks what is bound to the surface, and ·H a molecule or ligand that has taken up a hydrogen.", "rates": {"about": "Rates are by transition-state theory, from each named method's energies on r²SCAN+rVV10's structures, with a value for each temperature. The spread is the range of the methods' logarithms. rev-vdW-DF2 and optB88-vdW are close kin, so their agreement shows little. Gases are ideal, with their translation, rigid rotation, symmetry number and spin. Calculated vibrations are r²SCAN+rVV10's harmonic ones, of the whole molecule and of the surface's light atoms that it engages. A small imaginary one counts as real, and any under 50 cm⁻¹ is raised to that. Vibrations from the clean face are r²SCAN+rVV10's harmonic ones for the same sort of state without the inhibitor, so they leave out any entropy that crowding takes. Estimated vibrations come from a rule of ours, which turns a gas's rigid motions into soft vibrations and is fitted to calculated ones, so their prefactors are only typical ones. On 919 calculated states, most of them outside that fit, it misses the free energy's thermal part by 12% on average (about 13-fold in a rate at 280 °C), and by far more with bulky ligands, so it's shifted to match a like calculated state where there is one. Every site is taken to cover 0.2 nm², to match the calculated one, to ignore its neighbours and to trap each molecule that strikes it while it's empty. Desorption follows from that by detailed balance. “At once” marks a constant over kT/h, about 10¹³ s⁻¹, where this theory fails and no spread is given. A reaction's rate is how fast an unreacted site is converted for good, if that were its only reaction. A product can fall back until its by-product leaves, or until a further step uses it up, which is assumed to take a second. Only the time that a site spends unreacted is counted, so a rate can exceed that step's. A reaction with no barrier, whose product lies below the bound molecule, is taken straight from the gas, with no wait as that molecule, so its rate is an upper limit. A layer's group that leaves as a molecule counts as lost only once it's in the gas. An H atom that splits off an arriving molecule on a metal is assumed not to return. The rate includes the wait for a molecule, so it can't exceed the collisions, and methods that all reach that limit may still differ on the barrier. Tunnelling, other conformers and a weakly bound molecule's free gliding are left out, so the spread isn't the whole error. These are single steps on an ideal face, and not rates of growth.", "celsius": [250, 400, 550], "pressures_Pa": {"precursor": 10, "inhibitor": 100, "co-reactant": 100}}, "surfaces": {"Mo(110)": {"is": "bare Mo(110)", "work_function_eV": {"r²SCAN+rVV10": 4.74}}, "Si₃N₄": {"is": "amorphous Si₃N₄ with 4.3 NH₂ and 4.3 NH per nm²", "note": "This is one patch of 1.2 nm² of one glass, whose sites differ from each other and from other patches'. Its top has tetrahedra that share an edge, which may be unusually reactive.", "slab's_band_edges_from_the_vacuum_eV": {"r²SCAN+rVV10": {"highest_filled": -4.53, "lowest_empty": -0.76}, "HSE06-D3(BJ)": {"highest_filled": -5.15, "lowest_empty": -0.75}}}}, "precursor_on_the_clean_surfaces": {"Mo(110)": {"cell": "1.12 nm², 64 atoms before the gas, 3×3 k-points and 540 eV", "doubts": ["Some of these results are doubtful; see the notes after them."], "whole_molecule": {"held_by": "4 bonds between its Mo and the face's Mo, 4 bonds between its O and the face's Mo and 5 bonds between its Cl and the face's Mo", "shortest_distances_Å": {"its Mo to the face's Mo": 2.39, "its O to the face's Mo": 1.91, "its Cl to the face's Mo": 2.51}, "its_most_stretched_bond": "Mo–Cl, by 27%", "bader_charge_of_the_bound_molecule_e": -2.42, "binding_energy_eV": {"r²SCAN+rVV10": -5.06, "rev-vdW-DF2": -4.54, "optB88-vdW": -4.52, "spread": "0.54 eV (11%)"}, "vibrations": "calculated", "desorption": {"log10_prefactor_per_second_at_400_C": 17.6, "log10_rate_constant_per_second": {"r²SCAN+rVV10": [-30.1, -19.5, -12.7], "rev-vdW-DF2": [-25.1, -15.5, -9.5], "optB88-vdW": [-24.9, -15.4, -9.4], "spread": [5.2, 4.1, 3.3]}}}, "fastest_reaction_by_r²SCAN+rVV10_at_400_C": {"equation": "MoO₂Cl₂ → MoO₂Cl* + Cl*", "doubts": ["Some of these results are doubtful; see the notes after them."], "sort": "scission of its Mo–Cl bond", "bader_charge_of_the_gas's_atoms_at_its_end_e": -2.71, "reaction_energy_eV": {"r²SCAN+rVV10": -5.98, "rev-vdW-DF2": -5.35, "optB88-vdW": -5.3, "spread": "0.68 eV (11%)"}, "vibrations": "calculated", "notes_on_the_results": {"doubts": ["No barrier was found on the path to its product, so its rate is an upper limit.", "Its reaction energy is that of a lower form of the product, to which no way was calculated."]}}, "log10_rate_of_the_fastest_reaction_per_site_per_second": {"r²SCAN+rVV10": [4.2, 4.2, 4.1], "rev-vdW-DF2": [4.2, 4.2, 4.1], "optB88-vdW": [4.2, 4.2, 4.1], "spread": [0.0, 0.0, 0.0]}, "other_reactions": [{"equation": "MoO₂Cl₂ → MoOCl* + O* + Cl*, in which further bonds part too", "doubts": ["Some of these results are doubtful; see the notes after them."], "r²SCAN+rVV10": {"reaction_energy_eV": -6.15}, "notes_on_the_results": {"doubts": ["Another proposed path, which might be lower, came to nothing in DFT.", "One of its bonds parts where no saddle was located, so its saddle is that of another stage.", "Bonds other than its own changed too, and the energies include that."]}}], "notes_on_the_results": {"doubts": ["The bound molecule has a bond far longer than in the gas (Mo–Cl, by 27%), so it's only loosely called whole.", "The single point of the bound molecule has a force of 0.18 eV/Å, where the run that made its structure had 0.02. That run had no spin, and the single point has moments."]}}, "Si₃N₄": "It isn't given here."}, "inhibitor_on_the_clean_surfaces": {"Mo(110)": {"cell": "1.12 nm², 64 atoms before the gas, 3×3 k-points and 540 eV", "doubts": ["Some of these results are doubtful; see the notes after them."], "whole_molecule": {"held_by": "1 bond between its C and the face's Mo and 4 bonds between its O and the face's Mo", "shortest_distances_Å": {"its C to the face's Mo": 2.16, "its O to the face's Mo": 2.13}, "its_most_stretched_bond": "C–O, by 20%", "bader_charge_of_the_bound_molecule_e": -1.01, "binding_energy_eV": {"r²SCAN+rVV10": -1.94, "rev-vdW-DF2": -1.69, "optB88-vdW": -1.72, "spread": "0.25 eV (13%)"}, "vibrations": "calculated", "desorption": {"log10_prefactor_per_second_at_400_C": 18.4, "log10_rate_constant_per_second": {"r²SCAN+rVV10": [0.3, 4.4, 6.9], "rev-vdW-DF2": [2.8, 6.3, 8.5], "optB88-vdW": [2.5, 6.1, 8.3], "spread": [2.5, 1.9, 1.6]}}}, "fastest_reaction_by_r²SCAN+rVV10_at_400_C": {"equation": "AcOH → C₂H₃O* + O* + H*, in which further bonds part too", "sort": "scission of its O–H bond", "lengths_at_its_top_Å": {"O–H, parting": 1.26}, "bader_charge_of_the_gas's_atoms_at_its_end_e": -2.68, "barrier_eV": {"r²SCAN+rVV10": 0.53, "rev-vdW-DF2": 0.48, "optB88-vdW": 0.53, "spread": "0.05 eV (9%)"}, "top_eV": {"r²SCAN+rVV10": -1.41, "rev-vdW-DF2": -1.21, "optB88-vdW": -1.19, "spread": "0.22 eV (16%)"}, "vibrations": "calculated", "log10_prefactor_per_second_at_400_C": 13.2, "notes_on_the_results": {"doubts": ["Bonds other than its own changed too, and the energies include that."]}}, "log10_rate_of_the_fastest_reaction_per_site_per_second": {"r²SCAN+rVV10": [5.5, 5.4, 5.4], "rev-vdW-DF2": [5.5, 5.4, 5.4], "optB88-vdW": [5.5, 5.4, 5.4], "spread": [0.0, 0.0, 0.0]}, "other_reactions": [{"equation": "AcOH → C₂H₃O₂* + H*, by C–H scission", "doubts": ["Some of these results are doubtful; see the notes after them."], "notes_on_the_results": {"doubts": ["Its reaction energy is that of a lower form of the product, to which no way was calculated."]}}], "notes_on_the_results": {"doubts": ["The bound molecule has a bond far longer than in the gas (C–O, by 20%), so it's only loosely called whole."]}}, "Si₃N₄": {"cell": "1.16 nm², 105 atoms before the gas, 1×1 k-points and 540 eV", "whole_molecule": {"held_by": "1 hydrogen bond between its H and the face's N and 2 hydrogen bonds between its O and the face's H", "shortest_distances_Å": {"its H to the face's N": 1.56, "its O to the face's H": 1.89}, "its_most_stretched_bond": "O–H, by 8%", "bader_charge_of_the_bound_molecule_e": -0.1, "binding_energy_eV": {"r²SCAN+rVV10": -1.02, "rev-vdW-DF2": -0.93, "optB88-vdW": -1.04, "HSE06-D3(BJ)": -1.05, "ωB97M-V": -0.95, "spread": "0.12 eV (12%)"}, "vibrations": "calculated", "desorption": {"log10_prefactor_per_second_at_400_C": 18.0, "log10_rate_constant_per_second": {"r²SCAN+rVV10": [9.0, 11.1, 12.3], "rev-vdW-DF2": [9.9, 11.7, 12.9], "optB88-vdW": [8.9, 10.9, 12.2], "HSE06-D3(BJ)": [8.8, 10.9, 12.1], "ωB97M-V": [9.8, 11.6, 12.8], "spread": [1.1, 0.8, 0.8]}}}, "fastest_reaction_by_r²SCAN+rVV10_at_400_C": {"equation": "NH₂* + AcOH → OAc* + NH₃", "doubts": ["Some of these results are doubtful; see the notes after them."], "sort": "condensation of its O–H with the face's N–H group", "lengths_at_its_top_Å": {"O–H, parting": 1.55, "H–N, forming": 1.07, "Si–O, forming": 2.17}, "barrier_eV": {"r²SCAN+rVV10": 0.77, "rev-vdW-DF2": 0.81, "optB88-vdW": 0.78, "HSE06-D3(BJ)": 0.86, "ωB97M-V": 0.78, "spread": "0.09 eV (12%)"}, "top_eV": {"r²SCAN+rVV10": -0.25, "rev-vdW-DF2": -0.13, "optB88-vdW": -0.26, "HSE06-D3(BJ)": -0.19, "ωB97M-V": -0.16, "spread": "0.13 eV (52%)"}, "reaction_energy_with_the_by_product_in_the_gas_eV": {"r²SCAN+rVV10": -0.68, "rev-vdW-DF2": -0.58, "optB88-vdW": -0.68, "HSE06-D3(BJ)": -0.63, "ωB97M-V": -0.69, "spread": "0.11 eV (16%)"}, "desorption_barrier_of_the_by_product_eV": {"r²SCAN+rVV10": 0.33, "rev-vdW-DF2": 0.28, "optB88-vdW": 0.34, "HSE06-D3(BJ)": 0.29, "ωB97M-V": 0.34, "spread": "0.06 eV (18%)"}, "vibrations": "calculated and estimated", "log10_prefactor_per_second_at_400_C": 13.3, "notes_on_the_results": {"doubts": ["Its top has no imaginary vibration among the atoms that were moved, so it's very flat, or needs more of the face to move."]}}, "log10_rate_of_the_fastest_reaction_per_site_per_second": {"r²SCAN+rVV10": [2.0, 1.6, 1.4], "rev-vdW-DF2": [0.8, 0.7, 0.7], "optB88-vdW": [2.0, 1.7, 1.5], "HSE06-D3(BJ)": [1.4, 1.2, 1.1], "ωB97M-V": [1.1, 1.0, 0.9], "spread": [1.2, 1.0, 0.8]}, "other_reactions": [{"equation": "AcOH → OAc* + H*, by O–H scission, opening one of the face's Si–N bonds", "notes_on_the_results": {"doubts": ["At 400 °C its product mostly falls back."]}}]}}, "inhibitor_layers": {"Mo(110)": {"form": "a layer of C₂H₃O and O from AcOH, held by C–Mo and O–Mo bonds (AcOH → C₂H₃O* + O* + ½ H₂)", "doubts": ["Some of these results are doubtful; see the notes after them."], "molecules_in_the_cell": 6, "molecules_per_nm2": 3.9, "height_Å": 3.7, "bonds_to_the_face_of_its_largest_fragment": {"C–Mo": {"for_each_molecule": 2.8, "mean_Å": 2.27}, "O–Mo": {"for_each_molecule": 2.7, "mean_Å": 2.21}}, "share_of_the_face_hidden_from_above": 0.85, "widest_opening_from_above_Å": 1.7, "widest_opening_with_one_missing_Å": 2.7, "energy_of_adding_the_first_eV": {"r²SCAN+rVV10": -3.98, "rev-vdW-DF2": -3.7, "optB88-vdW": -3.73, "spread": "0.28 eV (7%)"}, "loss_by_heat": {"equation": "C₂H₃O* → CH₃* + CO*", "doubts": ["An acid's layer on a metal may also decompose by C–O or C–H scission, which wasn't searched, and so may go far sooner than this.", "Some of these results are doubtful; see the notes after them."], "vibrations": "calculated and estimated", "notes_on_the_results": {"doubts": ["By r²SCAN+rVV10 at 400 °C its product mostly falls back, so its rate of crossing is an upper limit on its decomposing by this path.", "In C₂H₃O* → CH₃* + CO* nothing was followed to the gas. Its products lie where the path ended, which may be far above their lowest places. So the molecule may decompose nearly as fast as it crosses that top."]}}, "loss_by_H₂": {"equation": "C₂H₃O* + H₂ → C₂H₄O + H*", "doubts": ["Some of these results are doubtful; see the notes after them."], "vibrations": "calculated", "notes_on_the_results": {"doubts": ["The layer is crowded, in that its weakest molecule gains 1.1 eV less than a lone one in r²SCAN+rVV10. Any one molecule's loss can relieve that, so a fast loss may only thin the layer."]}}, "notes_on_the_results": {"doubts": ["A lone molecule's first product reacted further as DFT relaxed it, and the layer is of what it became. In a crowded layer that might not happen."]}}, "Si₃N₄": {"form": "a layer of C₂H₃O₂ from AcOH, held by O–Si bonds, in place of some of the face's NH₂ (AcOH + NH₂* → C₂H₃O₂* + NH₃)", "molecules_in_the_cell": 5, "molecules_per_nm2": 4.3, "height_Å": 2.9, "bonds_to_the_face": {"O–Si": {"for_each_molecule": 1.0, "mean_Å": 1.67}}, "hydrogen_bonds": {"the face's N–H to its O": {"for_each_molecule": 0.6, "mean_Å": 2.16}}, "share_of_the_face_hidden_from_above": 0.73, "widest_opening_from_above_Å": 3.4, "widest_opening_with_one_missing_Å": 3.4, "face's_protons_left_in_the_cell": {"N–H": 5}, "energy_of_adding_the_first_eV": {"r²SCAN+rVV10": -0.74, "rev-vdW-DF2": -0.68, "optB88-vdW": -0.79, "HSE06-D3(BJ)": -0.7, "ωB97M-V": -0.77, "spread": "0.11 eV (15%)"}, "loss_by_heat": {"equation": "C₂H₃O₂* + H* → AcOH", "doubts": ["Some of these results are doubtful; see the notes after them."], "note": "In r²SCAN+rVV10 its top is crossed far faster than this, and the rate is set by the escape of what leaves.", "reaction_energy_with_the_by_product_adsorbed_eV": {"r²SCAN+rVV10": 1.95, "rev-vdW-DF2": 1.85, "optB88-vdW": 1.94, "HSE06-D3(BJ)": 1.97, "ωB97M-V": 2.05, "spread": "0.20 eV (10%)"}, "reaction_energy_with_the_by_product_in_the_gas_eV": {"r²SCAN+rVV10": 4.13, "rev-vdW-DF2": 3.84, "optB88-vdW": 4.05, "HSE06-D3(BJ)": 4.16, "ωB97M-V": 4.24, "spread": "0.40 eV (10%)"}, "vibrations": "calculated", "notes_on_the_results": {"doubts": ["One of its bonds parts where no saddle was located, so its saddle is that of another stage.", "Its saddle is very loose, or another motion's.", "The layer is crowded, in that its weakest molecule gains 0.3 eV less than a lone one in r²SCAN+rVV10. Any one molecule's loss can relieve that, so a fast loss may only thin the layer."]}}, "loss_by_H₂": {"equation": "C₂H₃O₂* + H₂ → AcOH + H*", "doubts": ["Some of these results are doubtful; see the notes after them."], "vibrations": "calculated", "notes_on_the_results": {"doubts": ["The layer is crowded, in that its weakest molecule gains 0.3 eV less than a lone one in r²SCAN+rVV10. Any one molecule's loss can relieve that, so a fast loss may only thin the layer."]}}}}, "precursor_on_a_full_layer": {"Mo(110)": {"note": "These take the layer as given, though r²SCAN+rVV10 doesn't show it to stay at 250 or 400 or 550 °C.", "cell": "1.54 nm², with 130 atoms in the slab and its layer, 2×2 k-points and a cutoff of 540 eV", "whole_molecule": {"held_by": "bonding of its Mo to the face's Mo, bonding of its O to the face's Mo and bonding of its Mo to an inhibitor's O", "shortest_distances_Å": {"its O to the face's Mo": 2.07, "its Mo to the face's Mo": 2.7}, "height_of_its_Mo_above_the_undisturbed_layer's_highest_heavy_atom_Å": -0.4, "bader_charge_of_the_bound_molecule_e": -0.82, "binding_energy_eV": {"r²SCAN+rVV10": -2.13, "rev-vdW-DF2": -1.71, "optB88-vdW": -1.89, "spread": "0.42 eV (20%)"}, "vibrations": "estimated", "desorption": {"log10_prefactor_per_second_at_400_C": 18.2, "log10_rate_constant_per_second": {"r²SCAN+rVV10": [-1.3, 3.0, 5.8], "rev-vdW-DF2": [2.8, 6.3, 8.4], "optB88-vdW": [1.0, 4.9, 7.3], "spread": [4.1, 3.3, 2.6]}}}, "fastest_reaction_by_r²SCAN+rVV10_at_400_C": {"equation": "MoO₂Cl₂ → MoOCl₂* + O*", "doubts": ["Some of these results are doubtful; see the notes after them."], "sort": "scission of its Mo–O bond", "lengths_at_its_top_Å": {"Mo–O, parting": 3.12}, "barrier_eV": {"r²SCAN+rVV10": 0.09, "rev-vdW-DF2": 0.11, "optB88-vdW": 0.07, "spread": "0.04 eV"}, "top_eV": {"r²SCAN+rVV10": -2.05, "rev-vdW-DF2": -1.59, "optB88-vdW": -1.82, "spread": "0.46 eV (22%)"}, "reaction_energy_eV": {"r²SCAN+rVV10": -2.68, "rev-vdW-DF2": -2.15, "optB88-vdW": -2.37, "spread": "0.53 eV (20%)"}, "vibrations": "estimated", "log10_prefactor_per_second_at_400_C": 13.2, "notes_on_the_results": {"doubts": ["The single point of the reaction's top lies 0.25 eV below the run that made its structure, so the two are probably in different electronic states."]}}, "log10_rate_of_the_fastest_reaction_per_site_per_second": {"r²SCAN+rVV10": [4.2, 3.8, 1.7], "rev-vdW-DF2": [3.9, 1.2, -1.6], "optB88-vdW": [4.1, 2.8, -0.2], "spread": [0.3, 2.6, 3.3]}, "other_reactions": [{"equation": "MoO₂Cl₂ → MoO₂Cl* + Cl*", "doubts": ["Some of these results are doubtful; see the notes after them."], "r²SCAN+rVV10": {"reaction_energy_eV": -1.71}, "notes_on_the_results": {"doubts": ["No barrier was found.", "At 400 °C its product mostly falls back.", "That nothing hinders its way from the gas is the learned potential's finding alone.", "Its product is a lower form that another search met, perhaps at another place, and no path to that form was searched."]}}, {"equation": "[O]* + MoO₂Cl₂ → Cl* + [O]MoO₂Cl*, where the inhibitor's group is in square brackets", "doubts": ["What leaves is a radical, with one unpaired electron.", "Some of these results are doubtful; see the notes after them."], "r²SCAN+rVV10": {"top_eV": -0.8, "reaction_energy_eV": -1.59}, "notes_on_the_results": {"doubts": ["At 400 °C its product mostly falls back.", "Its saddle wasn't followed down to the reactants and the products.", "The surface without what leaves was built afresh from the undisturbed layer, which gave a lower form than the search's own. No path to that form was searched."]}}, {"equation": "MoO₂Cl₂ → its products* (Mo–Cl parted)", "doubts": ["Some of these results are doubtful; see the notes after them."], "r²SCAN+rVV10": {"reaction_energy_eV": -1.71}, "notes_on_the_results": {"doubts": ["No barrier was found.", "At 400 °C its product mostly falls back.", "That nothing hinders its way from the gas is the learned potential's finding alone."]}}]}, "Si₃N₄": {"cell": "1.16 nm², with 125 atoms in the slab and its layer, 1×1 k-points and a cutoff of 540 eV", "doubts": ["Some of these results are doubtful; see the notes after them."], "whole_molecule": {"held_by": "bonding of its Mo to an inhibitor's O, bonding of its Mo to the face's N and hydrogen bonding of its Cl to the face's H", "shortest_distances_Å": {"its Cl to the face's H": 2.45, "its Mo to the face's N": 2.42, "its Mo to an inhibitor's O": 2.26}, "height_of_its_Mo_above_the_undisturbed_layer's_highest_heavy_atom_Å": -0.4, "bader_charge_of_the_bound_molecule_e": -0.14, "binding_energy_eV": {"r²SCAN+rVV10": -1.16, "rev-vdW-DF2": -0.89, "optB88-vdW": -1.13, "HSE06-D3(BJ)": -1.2, "ωB97M-V": -1.29, "spread": "0.40 eV (34%)"}, "vibrations": "estimated", "desorption": {"log10_prefactor_per_second_at_400_C": 17.2, "log10_rate_constant_per_second": {"r²SCAN+rVV10": [6.0, 8.5, 10.1], "rev-vdW-DF2": [8.6, 10.6, 11.8], "optB88-vdW": [6.3, 8.8, 10.3], "HSE06-D3(BJ)": [5.7, 8.3, 9.9], "ωB97M-V": [4.8, 7.6, 9.4], "spread": [3.8, 3.0, 2.4]}}}, "fastest_reaction_by_r²SCAN+rVV10_at_400_C": {"equation": "N–H* + MoO₂Cl₂ → N–MoO₂Cl* + HCl", "doubts": ["Some of these results are doubtful; see the notes after them."], "sort": "exchange of its Cl with the face's N–H", "lengths_at_its_top_Å": {"N–H, parting": 1.35, "H–Cl, forming": 1.52, "Mo–N, forming": 2.0}, "barrier_eV": {"r²SCAN+rVV10": 1.62, "rev-vdW-DF2": 1.55, "optB88-vdW": 1.59, "HSE06-D3(BJ)": 1.58, "ωB97M-V": 1.82, "spread": "0.27 eV (17%)"}, "top_eV": {"r²SCAN+rVV10": 0.46, "rev-vdW-DF2": 0.66, "optB88-vdW": 0.46, "HSE06-D3(BJ)": 0.39, "ωB97M-V": 0.54, "spread": "0.27 eV (59%)"}, "reaction_energy_with_the_by_product_in_the_gas_eV": {"r²SCAN+rVV10": -0.08, "rev-vdW-DF2": 0.02, "optB88-vdW": -0.15, "HSE06-D3(BJ)": -0.28, "ωB97M-V": -0.15, "spread": "0.30 eV"}, "vibrations": "calculated and estimated", "log10_prefactor_per_second_at_400_C": 13.2, "notes_on_the_results": {"doubts": ["Its product is a lower form that another search met, perhaps at another place, and no path to that form was searched."]}}, "log10_rate_of_the_fastest_reaction_per_site_per_second": {"r²SCAN+rVV10": [-4.2, -3.3, -2.7], "rev-vdW-DF2": [-6.2, -4.8, -4.0], "optB88-vdW": [-4.2, -3.3, -2.7], "HSE06-D3(BJ)": [-3.5, -2.8, -2.3], "ωB97M-V": [-5.1, -3.9, -3.2], "spread": [2.7, 2.0, 1.7]}, "notes_on_the_results": {"doubts": ["D3's coefficients for Mo switch near these structures, by a step of about 0.12 eV for each such atom, so HSE06-D3(BJ)'s values are less sure."]}}}, "precursor_on_a_layer_with_one_molecule_missing": {"Mo(110)": {"note": "These take the layer as given, though r²SCAN+rVV10 doesn't show it to stay at 250 or 400 or 550 °C.", "cell": "1.54 nm², with 123 atoms in the slab and its layer, 2×2 k-points and a cutoff of 540 eV", "not_searched": ["No further reaction was searched, since in the learned potential the precursor reacts freely with the face itself."], "whole_molecule": {"held_by": "bonding of its Mo to the face's Mo, bonding of its O to the face's Mo and bonding of its Cl to the face's Mo", "shortest_distances_Å": {"its O to the face's Mo": 2.14, "its Mo to the face's Mo": 2.8}, "height_of_its_Mo_above_the_undisturbed_layer's_highest_heavy_atom_Å": -0.6, "bader_charge_of_the_bound_molecule_e": -1.23, "binding_energy_eV": {"r²SCAN+rVV10": -2.67, "rev-vdW-DF2": -2.25, "optB88-vdW": -2.3, "spread": "0.42 eV (16%)"}, "vibrations": "estimated", "desorption": {"log10_prefactor_per_second_at_400_C": 18.2, "log10_rate_constant_per_second": {"r²SCAN+rVV10": [-6.5, -1.0, 2.5], "rev-vdW-DF2": [-2.5, 2.2, 5.1], "optB88-vdW": [-2.9, 1.8, 4.8], "spread": [4.0, 3.2, 2.6]}}}, "fastest_reaction_by_r²SCAN+rVV10_at_400_C": {"equation": "MoO₂Cl₂ → its products* (Mo–O parted)", "doubts": ["Some of these results are doubtful; see the notes after them."], "sort": "the reaction of a pose as DFT relaxed it", "reaction_energy_eV": {"r²SCAN+rVV10": -3.03, "rev-vdW-DF2": -2.57, "optB88-vdW": -2.63, "spread": "0.46 eV (15%)"}, "vibrations": "estimated", "notes_on_the_results": {"doubts": ["No barrier was found on the path to its product, so its rate is an upper limit.", "That nothing hinders its way from the gas is the learned potential's finding alone."]}}, "log10_rate_of_the_fastest_reaction_per_site_per_second": {"r²SCAN+rVV10": [4.2, 4.2, 3.6], "rev-vdW-DF2": [4.2, 4.0, 2.6], "optB88-vdW": [4.2, 4.1, 3.0], "spread": [0.0, 0.2, 1.0]}, "other_reactions": [{"equation": "MoO₂Cl₂ → MoO₂Cl* + Cl*", "r²SCAN+rVV10": {"reaction_energy_eV": -3.21}}]}, "Si₃N₄": {"cell": "1.16 nm², with 121 atoms in the slab and its layer, 1×1 k-points and a cutoff of 540 eV", "doubts": ["Some of these results are doubtful; see the notes after them."], "whole_molecule": {"held_by": "bonding of its Mo to the face's N, bonding of its Mo to an inhibitor's O and hydrogen bonding of its O to the face's H", "shortest_distances_Å": {"its O to the face's H": 2.13, "its Mo to an inhibitor's O": 2.31, "its Mo to the face's N": 2.26}, "height_of_its_Mo_above_the_undisturbed_layer's_highest_heavy_atom_Å": -0.8, "bader_charge_of_the_bound_molecule_e": -0.24, "binding_energy_eV": {"r²SCAN+rVV10": -1.32, "rev-vdW-DF2": -1.07, "optB88-vdW": -1.29, "HSE06-D3(BJ)": -1.41, "ωB97M-V": -1.38, "spread": "0.34 eV (26%)"}, "vibrations": "estimated", "desorption": {"log10_prefactor_per_second_at_400_C": 17.6, "log10_rate_constant_per_second": {"r²SCAN+rVV10": [5.0, 7.9, 9.6], "rev-vdW-DF2": [7.4, 9.7, 11.2], "optB88-vdW": [5.3, 8.1, 9.8], "HSE06-D3(BJ)": [4.2, 7.2, 9.1], "ωB97M-V": [4.4, 7.4, 9.2], "spread": [3.2, 2.5, 2.1]}}}, "fastest_reaction_by_r²SCAN+rVV10_at_400_C": {"equation": "N–H* + MoO₂Cl₂ → N–MoO₂Cl* + HCl", "sort": "exchange of its Cl with the face's N–H", "lengths_at_its_top_Å": {"N–H, parting": 1.53, "Mo–Cl, parting": 3.12, "Mo–N, forming": 2.01}, "barrier_eV": {"r²SCAN+rVV10": 1.16, "rev-vdW-DF2": 1.14, "optB88-vdW": 1.18, "HSE06-D3(BJ)": 1.18, "ωB97M-V": 1.3, "spread": "0.16 eV (14%)"}, "top_eV": {"r²SCAN+rVV10": -0.16, "rev-vdW-DF2": 0.07, "optB88-vdW": -0.11, "HSE06-D3(BJ)": -0.23, "ωB97M-V": -0.08, "spread": "0.30 eV (188%)"}, "vibrations": "calculated and estimated", "log10_prefactor_per_second_at_400_C": 13.2}, "log10_rate_of_the_fastest_reaction_per_site_per_second": {"r²SCAN+rVV10": [1.1, 0.8, 0.6], "rev-vdW-DF2": [-1.0, -0.9, -0.8], "optB88-vdW": [0.8, 0.5, 0.3], "HSE06-D3(BJ)": [1.6, 1.3, 1.0], "ωB97M-V": [0.2, 0.2, 0.1], "spread": [2.6, 2.2, 1.8]}, "other_reactions": [{"equation": "[C₂H₃O₂]* + MoO₂Cl₂ → Cl* + [C₂H₃O₂]MoO₂Cl, where the inhibitor's group is in square brackets", "doubts": ["Some of these results are doubtful; see the notes after them."], "notes_on_the_results": {"doubts": ["Its saddle wasn't followed down to the reactants and the products."]}}], "notes_on_the_results": {"doubts": ["D3's coefficients for Mo switch near these structures, by a step of about 0.11 eV for each such atom, so HSE06-D3(BJ)'s values are less sure."]}}}}